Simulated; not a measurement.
{"formula": "V3BrCl7", "space_group": "Cm", "property": "magnetic ordering temperature, exchange couplings and magnons", "method": {"name": "r²SCAN+U+rVV10 (U = 1 eV on V) fit to collinear orders' energies, with a classical Monte Carlo", "program": "The DFT code and UppASD 6.0.2", "known_error": "On oxides and fluorides with a U it was mostly too low, and came within a quarter of the measured ordering temperature for 7 of 9 in our first test but only 1 of 11 in a second, where it gave 0.1 to 2 times the measured one, and it was far too high for a ferromagnetic iodide."}, "notes": ["These values belong to the calculated collinear order, which may well not be the real one, and another order would have others.", "The couplings are from the energies of collinear orders, with the relaxed crystal held. 25 runs were made, in cells of up to 22 atoms. The k-meshes have 36 to 72 points.", "The Curie–Weiss temperature is much rougher than an ordering temperature, and can have the wrong sign where couplings compete.", "A coupling's neighbours are the number of such pairs that an atom of its first site has, on average.", "With a U the couplings and magnons may still be too strong. Classical spins order too low, which can hide that in the temperature.", "An element's sites are numbered as they come in the structure.", "The remaining notes are on the crystal's structure and ground state.", "In our tests on five chlorides and bromides, the gap in r²SCAN with a U was up to 1.5 eV too narrow.", "r²SCAN+U+rVV10 can choose the wrong magnetic order, or give one to a crystal that really has none."], "caution": "Some of these results are doubtful; see the notes after them.", "values": {"curie_temperature_K": null, "mean_field_temperature_K": null, "curie_weiss_temperature_K": 127, "model_keeps_the_order": null, "magnon_bandwidth_meV": null, "mean_spins_with_what_they_induce_μB": {"V1": 3.0, "V2": 2.0}, "chief_couplings": [{"pair": "V1–V2", "distance_Å": 3.56, "neighbours": 2, "J_meV": 9.6}, {"pair": "V1–V2", "distance_Å": 3.61, "neighbours": 2, "J_meV": 11.1}, {"pair": "V1–V2", "distance_Å": 6.19, "neighbours": 4, "J_meV": 1.9}, {"pair": "V2–V2", "distance_Å": 6.81, "neighbours": 2, "J_meV": -1.7}]}, "structure": {"cell": {"a": 12.439, "b": 7.142, "c": 8.415, "beta": 136.46}, "sites": [["V", "2a", 0, 0, 0], ["V", "4b", 0.248, 0.2484, -0.0001], ["Br", "2a", 0.6984, 0, 0.7289], ["Cl", "2a", 0.2125, 0, 0.7753], ["Cl", "2a", 0.2857, 0, 0.2437], ["Cl", "2a", 0.7842, 0, 0.2236], ["Cl", "4b", 0.0151, 0.2408, 0.221], ["Cl", "4b", 0.4809, 0.2589, 0.7762]], "relaxed_in": "r²SCAN+U+rVV10 (U = 1 eV on V)", "starting_structure": "a calculated one from the Alexandria database"}, "ground_state": {"method": "r²SCAN+U+rVV10", "program": "dft", "energy_above_hull_meV_per_atom": 12, "magnetic_order": "ferromagnetic", "kind_of_order_is_decided_in_this_method": false}, "notes_on_the_results": {"notes": ["They are fitted to E = −Σ J e·e over pairs of unit vectors, so a positive J favours parallel spins. There are 16 couplings, out to 7.1 Å, which take in those of longer bonds. Of the couplings, 11 are too small to tell from none, and taken as none. The fit has no separate term for one bond within that reach, at 7.14 Å, so its coupling is either missing or taken in by others. The fit misses the energies by 1.2 meV per spin, where those energies span 36 meV per spin. With only 7 of the couplings it misses by 1.4, so the others may be standing in for something else, and the results are rough.", "All of one atom's couplings add up to: V1 +48.9, V2 +21.0 meV.", "Cooled in UppASD, the model ends in another collinear order, 2.3 meV per spin below this order. That gain is 13.2% of the cooled state's energy. In that state the V2–V2 pairs at 6.81 Å that are parallel in this order have a mean cosine of −1.00. The gain is under twice what the fit misses its own energies by, so it doesn't show which state is really lower.", "In a classical Monte Carlo (UppASD) the cooled state orders at 86 K, against 141 K in mean field. Since that state isn't the collinear order that was calculated, neither of its temperatures is given as a value.", "With the same couplings, quantum spins that all had one S would have mean-field and Curie–Weiss temperatures (S + 1)/S times as large as these classical ones. But the model's moments differ in size, and if the real spins do too, no such factor holds.", "The remaining notes are on the crystal's structure and ground state.", "The magnetic order is undecided, since the lowest states are too close to rank with confidence."]}, "run_times": {"this_property": ["r²SCAN+U+rVV10 single point, 25 runs (spin-polarised): from 11 s (22 atoms, 48 k-points) to 79 s (22 atoms, 40 k-points) on 16 vCPUs, summing to 14 min.", "UppASD, classical Heisenberg Monte Carlo temperature scan with the model's ground state (3 spins and 10 couplings per cell, supercells of some thousands of spins): 23 s on 16 vCPUs (AMD EPYC).", "Together these used 3.7 vCPU-hours."]}}